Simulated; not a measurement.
{"formula": "AsTeSe3", "space_group": "P2_1/m", "property": "orbital make-up of the electronic states", "method": {"name": "r²SCAN+rVV10, with Löwdin's projections of the states", "program": "our DFT code", "known_error": "In our tests on 61 crystals, our DFT code and VASP agreed within 0.05 eV on a centre and 1 point on a share nine times in ten, but another choice of orbitals often changes a share by 10 to 60% of itself, and typically moves a centre by 0.1 eV, or by 0.3 for an early metal's d and 0.7 for a metal's p."}, "notes": ["Our DFT code projects the states on free atoms' orbitals, made orthogonal by Löwdin's method, and our own script averages over energy, so counts and shares are approximate.", "A shell's centre is the mean energy of the middle 80% of its filled states, over all its element's atoms, and its marks are the means around their 10% and 90% points. Its count includes its share of the bonds, so a formally empty shell has one too.", "Energies are from the Fermi level, and states are counted down to −17 eV. A shell may have gaps between its marks, so its centre is a mean and needn't be a level. Weight in a distant band can pull a mark far out, and the centre too.", "Densities of states are of both spins, and are converged to about 5%, except beside narrow peaks and in dips. Those at the Fermi level are averaged over about 0.1 eV, so beside a steep edge they take in its tail.", "The rest of the states lies in shells that aren't named, such as most elements' outer s, or in no orbital, as between the atoms.", "These states are calculated without spin–orbit coupling, which would split Se 4p and Te 5p."], "structure": {"cell": {"a": 7.44, "b": 3.771, "c": 9.359, "beta": 90.07}, "sites": [["As", "2e", 0.0548, 0.25, 0.1927], ["Te", "2e", 0.4418, 0.25, 0.8095], ["Se", "2e", 0.0387, 0.25, 0.648], ["Se", "2e", 0.3959, 0.25, 0.3438], ["Se", "2e", 0.7775, 0.25, 0.0265]], "relaxed_in": "r²SCAN+rVV10", "starting_structure": "a calculated one from the Alexandria database"}, "values": {"filled_shells": {"As 4s": {"electrons_per_atom": 1.9, "centre_eV": -10.67, "lower_mark_eV": -14.8, "upper_mark_eV": -3.0}, "As 4p": {"electrons_per_atom": 2.8, "centre_eV": null, "lower_mark_eV": null, "upper_mark_eV": -1.8}, "Te 5s": {"electrons_per_atom": 2.0, "centre_eV": -11.5, "lower_mark_eV": -14.9, "upper_mark_eV": -4.5}, "Te 5p": {"electrons_per_atom": 3.5, "centre_eV": -4.04, "lower_mark_eV": null, "upper_mark_eV": -1.0}, "Se 4p": {"electrons_per_atom": 4.3, "centre_eV": -3.04, "lower_mark_eV": -6.6, "upper_mark_eV": -0.9}}, "states_at_the_fermi_level_per_eV_per_atom": 0.2, "mean_states_per_eV_per_atom_in_ranges_from_the_fermi_level": {"−1.5 to 0 eV": 0.56, "−0.3 to 0 eV": 0.22, "0 to 0.3 eV": 0.31, "0 to 1.5 eV": 0.3}, "shares_at_the_fermi_level_percent": {"Se 4p": 47, "Te 5p": 38, "As 4p": 9, "As 4s": 2, "the rest": 4}, "states_at_the_fermi_level_per_eV_per_atom_of_its_element": {"As 4s": 0.019, "As 4p": 0.09, "Te 5s": 0.005, "Te 5p": 0.38, "Se 4p": 0.16}}, "ground_state": {"method": "r²SCAN+rVV10", "program": "our DFT code", "energy_above_hull_meV_per_atom": 87, "magnetic_order": "none"}, "notes_on_the_results": {"notes": ["Part of As 4p lies far down, among the s bands, which pull its lower mark down to −11.2 eV, and can pull its centre too, which comes out at −4.55 eV, so neither is given as a value.", "Part of Te 5p lies far down, among the s bands, which pull its lower mark down to −8.9 eV, so that isn't given as a value.", "Within 1.5 eV of the Fermi level the density of states, per eV and atom and averaged over about 0.1 eV, is highest (0.85) at −1.20 eV. It stays above half of that from −2.48 to −0.63 eV, which reaches beyond those 1.5 eV. Within 1.5 eV of the Fermi level it is lowest (0.16) at +0.85 eV."]}, "run_times": {"this_property": ["Our DFT code, r²SCAN+rVV10 single point with density of states (10 atoms, 200 k-points, 1,071-point k-mesh for the density of states): 35 s on 16 vCPUs (AMD EPYC)."]}}